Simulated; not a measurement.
{"formula": "K3Np3HfS8", "space_group": "R-3m", "property": "electric field gradients and quadrupole couplings", "method": {"name": "r²SCAN+rVV10", "program": "dft", "known_error": "In our tests on 74 crystals, none a known magnet or with a U, 83 quadrupole couplings lay typically 10% from the measured ones, but small ones can be far off, and in four salts with nearly degenerate d orbitals Fe's Mössbauer splittings were mostly 1.6 to 3 times too large."}, "notes": ["The gradients are for atoms at rest. Vzz is the tensor's principal value of largest size. A coupling is the size of eQVzz/h, for the isotope's tabulated quadrupole moment Q (Stone, IAEA, INDC(NDS)-0833, 2021). A site's number counts its element's sites in the structure's order.", "Spin–orbit coupling is left out, which can move the gradients at and beside Np and Hf. In our tests it moved some heavy elements' by next to nothing, and Bi's in Bi₂Se₃ by over half.", "The gradients are those of the magnetic state, whose order, uneven filling of the orbitals or slight distortion can give a site a gradient or an asymmetry that the structure's symmetry forbids. Where it makes a site's atoms differ, the largest is given. An NQR line leaves out the hyperfine field of that order, which would split it.", "The remaining notes are on the crystal's structure and ground state.", "A partly filled 5f shell has several states in r²SCAN, and a calculation can end in one that is up to 0.1 eV per atom above the lowest, with another gap and another ranking of the magnetic orders.", "The ground state's moments on neptunium are the spins alone, without the orbital moments that spin–orbit coupling brings. The real moments on neptunium, and their order, may be quite different, or they may vanish.", "r²SCAN puts the filled 5f levels of neptunium too high and the empty ones too low, so the real gap may be much wider than r²SCAN's.", "With spin–orbit coupling a gap in r²SCAN+rVV10 is usually too narrow, so it needn't be nearer the real one than the gap without.", "r²SCAN+rVV10 can choose the wrong magnetic order, or give one to a crystal that really has none."], "caution": "The crystal's structure or ground state is in some doubt; see the notes after the results.", "structure": {"cell": {"a": 8.072, "c": 22.042}, "sites": [["K", "9d", 0.5, 0, 0.5], ["Np", "9e", 0.5, 0, 0], ["Hf", "3a", 0, 0, 0], ["S", "6c", 0, 0, 0.2641], ["S", "18h", 0.1539, 0.8461, 0.065]], "relaxed_in": "r²SCAN+rVV10", "starting_structure": "a calculated one from the Alexandria database"}, "values": {"sites": {"K": {"Vzz_1e21_V_per_m2": -1.85, "asymmetry": 0.09, "Vzz_axis": "along c", "isotope": "39K", "quadrupole_coupling_size_MHz": 2.7, "highest_NQR_line_MHz": 1.35}, "Np": {"Vzz_1e21_V_per_m2": null}, "Hf": {"Vzz_1e21_V_per_m2": 1.73, "asymmetry": 0.0, "isotope": "177Hf", "quadrupole_coupling_size_MHz": 141, "highest_NQR_line_MHz": 30.2}, "S1": {"Vzz_1e21_V_per_m2": 1.49, "asymmetry": 0.0, "isotope": "33S", "quadrupole_coupling_size_MHz": 2.5, "highest_NQR_line_MHz": 1.25}, "S2": {"Vzz_1e21_V_per_m2": 1.86, "asymmetry": 0.57, "isotope": "33S", "quadrupole_coupling_size_MHz": 3.12, "highest_NQR_line_MHz": 1.64}}}, "ground_state": {"method": "r²SCAN+rVV10", "program": "dft", "energy_above_hull_meV_per_atom": 9, "magnetic_order": "ferromagnetic", "kind_of_order_is_decided_in_this_method": false}, "notes_on_the_results": {"notes": ["In 10²¹ V/m², Vzz comes out as +22.5 (asymmetry 0.12) at Np. That isn't given as a value, since the f shell may be partly filled, and this calculation can't be relied on for which of its orbitals are filled.", "Among the atoms of K, Vzz lies along 3 different directions.", "The remaining notes are on the crystal's structure and ground state.", "The magnetic order is undecided, since the lowest states are too close to rank with confidence."]}, "run_times": {"this_property": ["r²SCAN+rVV10 single point with electric field gradients (15 atoms, 128 k-points, spin-polarised): 5.7 min on 16 vCPUs (Intel Xeon)."]}}